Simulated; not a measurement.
{"formula": "Li2GeO3", "space_group": "Cmc2_1", "property": "Seebeck coefficient against doping and temperature", "of": {"carriers": "holes"}, "method": {"name": "Boltzmann equation at a constant relaxation time, on HSE06's bands with spin–orbit coupling, as our own script fitted them to its levels and r²SCAN's", "program": "The DFT code and BoltzTraP2 26.3.1", "known_error": "In our only tests with gaps over 1 eV in r²SCAN, on three oxides and TiCoSb, whose gaps reach 2.2 eV, it fell short of all 14 measured coefficients, typically by a third."}, "notes": ["BoltzTraP2 interpolated the bands from 183 k-points that symmetry leaves distinct, and misses further points near the edges by about 2 meV.", "Each mass is that of one parabolic band with as many holes and the same conductivity or Seebeck coefficient.", "The values without an axis are for grains of all orientations side by side.", "While one sign of carrier conducts, the coefficient depends on how the relaxation time changes with energy, and not on its length. The second set of values has scattering in proportion to the density of states, which in doped crystals missed measurements by more, nearly always falling short, and sometimes had the wrong sign.", "Doping only moves the Fermi level in the static crystal's bands, which is crude at 10²¹ per cm³. Phonon drag and polarons are left out, and whether the crystal can be so doped or so heated isn't calculated.", "The remaining notes are on the crystal's structure and ground state.", "The gap in r²SCAN is typically 20 to 30% too narrow, by our tests."], "caution": "Some of these results are doubtful; see the notes after them.", "values": {"net_doping_per_cm3": [1e+18, 1e+19, 1e+20, 1e+21], "seebeck_coefficient_microvolt_per_K": {"300 K": [767, 569, 373, 193], "600 K": [854, 655, 457, 262], "900 K": [889, 690, 492, 294]}, "seebeck_coefficient_with_scattering_by_density_of_states_microvolt_per_K": {"300 K": [677, 478, 282, 106], "600 K": [790, 591, 394, 204], "900 K": [850, 652, 454, 259]}, "seebeck_coefficient_by_axis_microvolt_per_K": {"a": {"300 K": [761, 563, 367, 187], "600 K": [843, 645, 446, 250], "900 K": [877, 678, 480, 282]}, "b": {"300 K": [785, 587, 391, 208], "600 K": [872, 674, 476, 280], "900 K": [909, 711, 512, 315]}, "c": {"300 K": [766, 568, 372, 193], "600 K": [856, 658, 460, 264], "900 K": [890, 692, 493, 295]}}, "conductivity_over_relaxation_time_1e18_per_ohm_m_s": {"300 K": [0.0079, 0.079, 0.78, 7.3], "600 K": [0.0053, 0.053, 0.53, 5.0], "900 K": [0.004, 0.04, 0.4, 3.9]}, "conductivity_over_relaxation_time_by_axis_1e18_per_ohm_m_s": {"a": {"300 K": [0.01, 0.1, 1.0, 9.1], "600 K": [0.0064, 0.064, 0.63, 6.0], "900 K": [0.0045, 0.045, 0.45, 4.3]}, "b": {"300 K": [0.0036, 0.036, 0.36, 3.5], "600 K": [0.0028, 0.028, 0.28, 2.7], "900 K": [0.0023, 0.023, 0.23, 2.3]}, "c": {"300 K": [0.01, 0.1, 0.99, 9.1], "600 K": [0.0068, 0.068, 0.67, 6.4], "900 K": [0.0052, 0.051, 0.51, 5.0]}}, "fermi_level_below_the_valence_band_top_eV": {"300 K": [-0.16, -0.1, -0.04, 0.03], "600 K": [-0.4, -0.28, -0.16, -0.03], "900 K": [-0.65, -0.47, -0.29, -0.11]}, "conductivity_mass_in_electron_masses": {"300 K": [3.6, 3.6, 3.6, 3.9], "600 K": [5.3, 5.3, 5.3, 5.6], "900 K": [7.0, 7.0, 7.1, 7.3]}, "seebeck_mass_in_electron_masses": {"300 K": [8.3, 8.3, 8.4, 9.0], "600 K": [8.1, 8.1, 8.1, 8.0], "900 K": [7.1, 7.1, 7.1, 7.0]}, "highest_power_factor_over_relaxation_time_1e10_W_per_m_K2_s": {"300 K": 27, "600 K": 35, "900 K": 33}, "doping_at_that_power_factor_per_cm3": {"300 K": 1e+21, "600 K": 1e+21, "900 K": 1e+21}, "seebeck_coefficient_at_that_power_factor_microvolt_per_K": {"300 K": 193, "600 K": 262, "900 K": 294}, "gap_of_these_bands_eV": 5.67}, "structure": {"cell": {"a": 9.583, "b": 5.449, "c": 4.852}, "sites": [["Li", "8b", 0.1755, 0.158, 0], ["Ge", "4a", 0, 0.3209, 0.4912], ["O", "4a", 0, 0.3655, 0.8621], ["O", "8b", 0.1532, 0.1813, 0.3974]], "relaxed_in": "r²SCAN", "starting_structure": "a measured one from the Crystallography Open Database"}, "ground_state": {"method": "r²SCAN", "program": "dft", "energy_above_hull_meV_per_atom": 5, "magnetic_order": "none"}, "notes_on_the_results": {"notes": ["The bands are r²SCAN's, corrected by a fit to HSE06's own levels at 59 k-points. Near the edges the fit misses a point that is left out of it by about 2 meV, on average.", "The bands have a gap of 5.67 eV, against a gap of 4.48 eV in r²SCAN with spin–orbit coupling.", "Within 0.3 eV of their top, the valence bands have maxima at the zone-boundary point k = (0, 0, 0.5) (one valley, shared by 2 bands), at Γ (one valley, 0.05 eV lower), at a point near k = (0.01, 0.63, 0) (2 valleys, 0.06 eV lower), at a point near k = (1, 0, 0.25) (2 valleys, 0.07 eV lower) and further off at other points. Here k is in the reciprocal axes of the conventional cell. Valleys with a barrier of under 15 meV between them count as one.", "The highest power factor is sought among the dopings of 10¹⁷ to 10²¹ per cm³ that give the coefficient the carriers' own sign, and leave the Fermi level within 0.5 eV of the gap. At 300, 600 and 900 K it is still rising at one of those limits.", "The remaining notes are on the crystal's structure and ground state.", "The crystal lies 5 meV per atom above another structure of this formula, one built by analogy with a form of Li₂SnO₃, in space group C2/c."]}, "run_times": {"this_property": ["r²SCAN+SOC single point with band energies, 5 runs (12 atoms, 96 k-points): from 8 s (bands at 12 k-points) to 19 s (bands at 132 k-points) on 16 vCPUs (AMD EPYC), summing to 64 s.", "Gaussian-process model of a hybrid's correction to the bands, 3 runs: 1 to 3 s each on 4 vCPUs (AMD EPYC), summing to 6 s.", "HSE06+SOC single point with band energies, 2 runs (12 atoms, 36 k-points, light settings): 75 s (bands at 20 k-points) and 2.2 min (bands at 27 k-points) on 16 vCPUs (AMD EPYC).", "BoltzTraP2, band interpolation and Boltzmann transport (12 atoms, 18 bands, 183 irreducible k-points): 11 s on 4 vCPUs (AMD EPYC).", "BoltzTraP2, band interpolation and search for valleys (12 atoms, 18 bands, 183 irreducible k-points): 4 s on 4 vCPUs (AMD EPYC).", "Together these used 73 vCPU-minutes."]}}